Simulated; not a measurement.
{"formula": "IrTe6Cl3", "space_group": "R-3c", "property": "electric field gradients and quadrupole couplings", "method": {"name": "r²SCAN+rVV10", "program": "dft", "known_error": "These runs use's own PAW data, which differ from the ground state's."}, "notes": ["The gradients are for atoms at rest. Vzz is the tensor's principal value of largest size. A coupling is the size of eQVzz/h, for the isotope's tabulated quadrupole moment Q (Stone, IAEA, INDC(NDS)-0833, 2021).", "Spin–orbit coupling is left out, which can move the gradients at and beside Ir and Te. In our tests it moved some heavy elements' by next to nothing, and Bi's in Bi₂Se₃ by over half.", "The remaining notes are on the crystal's structure and ground state.", "In our tests on compounds of Rh, Ir, Pd, Pt or Au with oxygen or a halogen, the gap in r²SCAN+rVV10 was typically 30 to 50% narrower than HSE06's, which may itself be too wide.", "With spin–orbit coupling a gap in r²SCAN+rVV10 is usually too narrow, so it needn't be nearer the real one than the gap without."], "caution": "The crystal's structure or ground state is in some doubt; see the notes after the results.", "structure": {"cell": {"a": 14.407, "c": 9.726}, "sites": [["Ir", "6a", 0, 0, 0.25], ["Te", "36f", 0.0785, 0.1762, 0.0949], ["Cl", "18e", 0.7312, 0, 0.25]], "relaxed_in": "r²SCAN+rVV10", "starting_structure": "a calculated one from the Materials Project"}, "values": {"sites": {"Ir": {"Vzz_1e21_V_per_m2": -3.63, "asymmetry": 0.0, "Vzz_axis": "along c", "isotope": "191Ir", "quadrupole_coupling_size_MHz": 71.7, "highest_NQR_line_MHz": 35.9}, "Te": {"Vzz_1e21_V_per_m2": 57.4, "asymmetry": 0.57}, "Cl": {"Vzz_1e21_V_per_m2": -9.25, "asymmetry": 0.09, "isotope": "35Cl", "quadrupole_coupling_size_MHz": 18.3, "highest_NQR_line_MHz": 9.15}}}, "ground_state": {"method": "r²SCAN+rVV10", "program": "dft", "energy_above_hull_meV_per_atom": 0, "magnetic_order": "none"}, "notes_on_the_results": {"notes": ["By Löwdin's projections in the DFT code, Ir's d orbitals hold 8.12 electrons, and dxy + dx²−y² − (dxz + dyz)/2 − dz² is −0.06, with z along the axis of Vzz. These counts move charge from anions to cations, so they compare only between sites with like neighbours, and to about 0.03 electron. A positive imbalance makes Vzz more positive, but uneven p orbitals, which aren't counted, often outweigh it.", "The gradient at Ir is less sure than the known error says.", "The remaining notes are on the crystal's structure and ground state.", "The ground state's band edges weren't searched for again with spin–orbit coupling, so its gap with that may be too wide."]}, "run_times": {"this_property": ["r²SCAN+rVV10 single point with electric field gradients (20 atoms, 80 k-points): 23 s on 4 vCPUs (Intel Xeon).", "r²SCAN+rVV10 single point (20 atoms, 80 k-points): 19 s on 16 vCPUs (AMD EPYC).", "Together these used 6.6 vCPU-minutes."]}}